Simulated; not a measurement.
{"series": "Monolayers of α-In₂Se₃'s type, with Se–X–Se–X–Te from the bottom", "what_changes": "the element X", "about": "These values are gathered from the members' own records, and the series may have further members that aren't given here. A pair of members is compared in the methods that have both. The methods disagree on it if two put it in opposite orders, each by more than any stated margin, and it's otherwise too close to tell if one is within that margin. Signs are counted likewise. A percentage is null where the mean size is within the margin. Agreement between methods doesn't show that they're right.", "quantities": [{"quantity": "the size of the polarisation, in pC/m", "methods_and_checks": ["Plane-wave PAW DFT in VASP, for free-standing layers with static nuclei, each in its method's own structure. Any values in HSE06 or the RPA are instead single points on the r²SCAN+rVV10 structures. Each layer's type of structure is assumed, and it may never have been made in that form. The cell is hexagonal, with 5 atoms. In the polar form the planes are stacked as AbBcA from the bottom, so that the lower metal is fourfold and the upper one sixfold, and reversal swaps those. The polar shift is the middle anion's height over the metals' mean. A metal counts as sixfold if its second distance to that anion is under 1.38 times its first, unless both metals' are over 1.3 times and they have slid over 0.3 of the lattice constant from the stacking AbCaB. The barrier is the top of the path over the polar form, with that form's lattice held. Polarisations, energies and gaps weren't checked against measurements. r²SCAN+rVV10's polar displacements are 21% off those measured in bulk crystals."], "members": [{"member": "Al₂Se₂Te (Se–Al–Se–Al–Te from the bottom)", "note": "Its two polarities differ, and r²SCAN+rVV10's barrier back is 163 meV. In r²SCAN+rVV10, r²SCAN, PBEsol and LDA its energies are single points with 18×18 k-points, which is finer than in most cases. In PBEsol with spin–orbit coupling a gap is under 0.15 eV, or closed. So small a gap is rough, since the k-mesh and the smearing can move it by a few hundredths of an eV or more. Its own record lists a doubt.", "r²SCAN+rVV10": 13.98, "r²SCAN": 13.76, "PBEsol": 12.62, "LDA": 12.89, "HSE06": 14.03}, {"member": "Ga₂Se₂Te (Se–Ga–Se–Ga–Te from the bottom)", "note": "In r²SCAN+rVV10 and r²SCAN another form lies lower. In r²SCAN+rVV10, r²SCAN and HSE06 its path has a deeper well, and so a climb that is greater than the barrier. Its two polarities differ, and r²SCAN+rVV10's barrier back is 20 meV. In r²SCAN+rVV10, r²SCAN, PBEsol and LDA its energies are single points with 18×18 k-points, which is finer than in most cases. In PBEsol, PBEsol with spin–orbit coupling and LDA a gap is under 0.15 eV, or closed. So small a gap is rough, since the k-mesh and the smearing can move it by a few hundredths of an eV or more. Its own record lists a doubt.", "r²SCAN+rVV10": 6.95, "r²SCAN": 6.64, "PBEsol": 6.5, "LDA": 6.5, "HSE06": 7.39}, {"member": "In₂Se₂Te (Se–In–Se–In–Te from the bottom)", "note": "In r²SCAN+rVV10 and r²SCAN another form lies lower. Its two polarities differ, and r²SCAN+rVV10's barrier back is 70 meV. In r²SCAN+rVV10, r²SCAN, PBEsol and LDA its energies are single points with 18×18 k-points, which is finer than in most cases. In r²SCAN+rVV10, PBEsol, PBEsol with spin–orbit coupling and LDA a gap is under 0.15 eV, or closed. So small a gap is rough, since the k-mesh and the smearing can move it by a few hundredths of an eV or more. Its own record lists a doubt.", "r²SCAN+rVV10": 8.76, "r²SCAN": 8.5, "PBEsol": 7.45, "LDA": 7.56, "HSE06": 9.08}], "agreement": {"margin": 0.1, "all methods": {"on_each_member's_sign": {"agree": 3, "disagree": 0}, "on_each_pair's_order": {"agree": 3, "disagree": 0}}, "r²SCAN against r²SCAN+rVV10": {"on_each_member's_sign": {"agree": 3, "disagree": 0}, "on_each_pair's_order": {"agree": 3, "disagree": 0}, "mean_difference": -0.263, "mean_absolute_difference_as_percent_of_the_mean_size": 2.7, "mean_absolute_difference_in_changes_between_members_as_percent_of_their_mean_size": 1.3}, "PBEsol against r²SCAN+rVV10": {"on_each_member's_sign": {"agree": 3, "disagree": 0}, "on_each_pair's_order": {"agree": 3, "disagree": 0}, "mean_difference": -1.04, "mean_absolute_difference_as_percent_of_the_mean_size": 10.5, "mean_absolute_difference_in_changes_between_members_as_percent_of_their_mean_size": 12.9}, "LDA against r²SCAN+rVV10": {"on_each_member's_sign": {"agree": 3, "disagree": 0}, "on_each_pair's_order": {"agree": 3, "disagree": 0}, "mean_difference": -0.913, "mean_absolute_difference_as_percent_of_the_mean_size": 9.2, "mean_absolute_difference_in_changes_between_members_as_percent_of_their_mean_size": 10.7}, "HSE06 against r²SCAN+rVV10": {"on_each_member's_sign": {"agree": 3, "disagree": 0}, "on_each_pair's_order": {"agree": 3, "disagree": 0}, "mean_difference": 0.27, "mean_absolute_difference_as_percent_of_the_mean_size": 2.7, "mean_absolute_difference_in_changes_between_members_as_percent_of_their_mean_size": 5.5}}}, {"quantity": "the barrier to uniform reversal with the lattice held, in meV per cell", "methods_and_checks": ["Plane-wave PAW DFT in VASP, for free-standing layers with static nuclei, each in its method's own structure. Any values in HSE06 or the RPA are instead single points on the r²SCAN+rVV10 structures. Each layer's type of structure is assumed, and it may never have been made in that form. The cell is hexagonal, with 5 atoms. In the polar form the planes are stacked as AbBcA from the bottom, so that the lower metal is fourfold and the upper one sixfold, and reversal swaps those. The polar shift is the middle anion's height over the metals' mean. A metal counts as sixfold if its second distance to that anion is under 1.38 times its first, unless both metals' are over 1.3 times and they have slid over 0.3 of the lattice constant from the stacking AbCaB. The barrier is the top of the path over the polar form, with that form's lattice held. Polarisations, energies and gaps weren't checked against measurements. r²SCAN+rVV10's polar displacements are 21% off those measured in bulk crystals."], "members": [{"member": "Al₂Se₂Te (Se–Al–Se–Al–Te from the bottom)", "note": "Its two polarities differ, and r²SCAN+rVV10's barrier back is 163 meV. In r²SCAN+rVV10, r²SCAN, PBEsol and LDA its energies are single points with 18×18 k-points, which is finer than in most cases. In PBEsol with spin–orbit coupling a gap is under 0.15 eV, or closed. So small a gap is rough, since the k-mesh and the smearing can move it by a few hundredths of an eV or more. Its own record lists a doubt.", "r²SCAN+rVV10": 247.84, "r²SCAN": 236.03, "PBEsol": 162.04, "LDA": 162.66, "HSE06": 243.6}, {"member": "Ga₂Se₂Te (Se–Ga–Se–Ga–Te from the bottom)", "note": "In r²SCAN+rVV10 and r²SCAN another form lies lower. In r²SCAN+rVV10, r²SCAN and HSE06 its path has a deeper well, and so a climb that is greater than the barrier. Its two polarities differ, and r²SCAN+rVV10's barrier back is 20 meV. In r²SCAN+rVV10, r²SCAN, PBEsol and LDA its energies are single points with 18×18 k-points, which is finer than in most cases. In PBEsol, PBEsol with spin–orbit coupling and LDA a gap is under 0.15 eV, or closed. So small a gap is rough, since the k-mesh and the smearing can move it by a few hundredths of an eV or more. Its own record lists a doubt.", "r²SCAN+rVV10": 43.05, "r²SCAN": 33.19, "PBEsol": 82.9, "LDA": 93.49, "HSE06": 39.42}, {"member": "In₂Se₂Te (Se–In–Se–In–Te from the bottom)", "note": "In r²SCAN+rVV10 and r²SCAN another form lies lower. Its two polarities differ, and r²SCAN+rVV10's barrier back is 70 meV. In r²SCAN+rVV10, r²SCAN, PBEsol and LDA its energies are single points with 18×18 k-points, which is finer than in most cases. In r²SCAN+rVV10, PBEsol, PBEsol with spin–orbit coupling and LDA a gap is under 0.15 eV, or closed. So small a gap is rough, since the k-mesh and the smearing can move it by a few hundredths of an eV or more. Its own record lists a doubt.", "r²SCAN+rVV10": 68.7, "r²SCAN": 106.68, "PBEsol": 69.6, "LDA": 63.76, "HSE06": 122.17}], "agreement": {"margin": 0.5, "all methods": {"on_each_member's_sign": {"agree": 3, "disagree": 0}, "on_each_pair's_order": {"agree": 2, "disagree": 1}}, "r²SCAN against r²SCAN+rVV10": {"on_each_member's_sign": {"agree": 3, "disagree": 0}, "on_each_pair's_order": {"agree": 3, "disagree": 0}, "mean_difference": 5.44, "mean_absolute_difference_as_percent_of_the_mean_size": 16.6, "mean_absolute_difference_in_changes_between_members_as_percent_of_their_mean_size": 24.3}, "PBEsol against r²SCAN+rVV10": {"on_each_member's_sign": {"agree": 3, "disagree": 0}, "on_each_pair's_order": {"agree": 2, "disagree": 1}, "mean_difference": -15.0, "mean_absolute_difference_as_percent_of_the_mean_size": 35.2, "mean_absolute_difference_in_changes_between_members_as_percent_of_their_mean_size": 61.4}, "LDA against r²SCAN+rVV10": {"on_each_member's_sign": {"agree": 3, "disagree": 0}, "on_each_pair's_order": {"agree": 2, "disagree": 1}, "mean_difference": -13.2, "mean_absolute_difference_as_percent_of_the_mean_size": 39.1, "mean_absolute_difference_in_changes_between_members_as_percent_of_their_mean_size": 66.2}, "HSE06 against r²SCAN+rVV10": {"on_each_member's_sign": {"agree": 3, "disagree": 0}, "on_each_pair's_order": {"agree": 3, "disagree": 0}, "mean_difference": 15.2, "mean_absolute_difference_as_percent_of_the_mean_size": 17.1, "mean_absolute_difference_in_changes_between_members_as_percent_of_their_mean_size": 28.2}}}, {"quantity": "the energy with sixfold metals and the middle anion centred (AbCaB) over the polar form's, on that form's lattice, in meV per cell", "methods_and_checks": ["Plane-wave PAW DFT in VASP, for free-standing layers with static nuclei, each in its method's own structure. Any values in HSE06 or the RPA are instead single points on the r²SCAN+rVV10 structures. Each layer's type of structure is assumed, and it may never have been made in that form. The cell is hexagonal, with 5 atoms. In the polar form the planes are stacked as AbBcA from the bottom, so that the lower metal is fourfold and the upper one sixfold, and reversal swaps those. The polar shift is the middle anion's height over the metals' mean. A metal counts as sixfold if its second distance to that anion is under 1.38 times its first, unless both metals' are over 1.3 times and they have slid over 0.3 of the lattice constant from the stacking AbCaB. The barrier is the top of the path over the polar form, with that form's lattice held. Polarisations, energies and gaps weren't checked against measurements. r²SCAN+rVV10's polar displacements are 21% off those measured in bulk crystals."], "members": [{"member": "Al₂Se₂Te (Se–Al–Se–Al–Te from the bottom)", "note": "Its two polarities differ, and r²SCAN+rVV10's barrier back is 163 meV. In r²SCAN+rVV10, r²SCAN, PBEsol and LDA its energies are single points with 18×18 k-points, which is finer than in most cases. In PBEsol with spin–orbit coupling a gap is under 0.15 eV, or closed. So small a gap is rough, since the k-mesh and the smearing can move it by a few hundredths of an eV or more. Its own record lists a doubt.", "r²SCAN+rVV10": 477.51, "r²SCAN": 526.75, "PBEsol": 279.87, "LDA": 266.15, "HSE06": 493.48}, {"member": "Ga₂Se₂Te (Se–Ga–Se–Ga–Te from the bottom)", "note": "In r²SCAN+rVV10 and r²SCAN another form lies lower. In r²SCAN+rVV10, r²SCAN and HSE06 its path has a deeper well, and so a climb that is greater than the barrier. Its two polarities differ, and r²SCAN+rVV10's barrier back is 20 meV. In r²SCAN+rVV10, r²SCAN, PBEsol and LDA its energies are single points with 18×18 k-points, which is finer than in most cases. In PBEsol, PBEsol with spin–orbit coupling and LDA a gap is under 0.15 eV, or closed. So small a gap is rough, since the k-mesh and the smearing can move it by a few hundredths of an eV or more. Its own record lists a doubt.", "r²SCAN+rVV10": 544.19, "r²SCAN": 614.72, "PBEsol": 370.89, "LDA": 329.64, "HSE06": 618.23}, {"member": "In₂Se₂Te (Se–In–Se–In–Te from the bottom)", "note": "In r²SCAN+rVV10 and r²SCAN another form lies lower. Its two polarities differ, and r²SCAN+rVV10's barrier back is 70 meV. In r²SCAN+rVV10, r²SCAN, PBEsol and LDA its energies are single points with 18×18 k-points, which is finer than in most cases. In r²SCAN+rVV10, PBEsol, PBEsol with spin–orbit coupling and LDA a gap is under 0.15 eV, or closed. So small a gap is rough, since the k-mesh and the smearing can move it by a few hundredths of an eV or more. Its own record lists a doubt.", "r²SCAN+rVV10": 200.56, "r²SCAN": 270.52, "PBEsol": 162.04, "LDA": 122.21, "HSE06": 320.85}], "agreement": {"margin": 0.5, "all methods": {"on_each_member's_sign": {"agree": 3, "disagree": 0}, "on_each_pair's_order": {"agree": 3, "disagree": 0}}, "r²SCAN against r²SCAN+rVV10": {"on_each_member's_sign": {"agree": 3, "disagree": 0}, "on_each_pair's_order": {"agree": 3, "disagree": 0}, "mean_difference": 63.2, "mean_absolute_difference_as_percent_of_the_mean_size": 15.5, "mean_absolute_difference_in_changes_between_members_as_percent_of_their_mean_size": 6.2}, "PBEsol against r²SCAN+rVV10": {"on_each_member's_sign": {"agree": 3, "disagree": 0}, "on_each_pair's_order": {"agree": 3, "disagree": 0}, "mean_difference": -136.0, "mean_absolute_difference_as_percent_of_the_mean_size": 33.5, "mean_absolute_difference_in_changes_between_members_as_percent_of_their_mean_size": 46.3}, "LDA against r²SCAN+rVV10": {"on_each_member's_sign": {"agree": 3, "disagree": 0}, "on_each_pair's_order": {"agree": 3, "disagree": 0}, "mean_difference": -168.0, "mean_absolute_difference_as_percent_of_the_mean_size": 41.3, "mean_absolute_difference_in_changes_between_members_as_percent_of_their_mean_size": 39.6}, "HSE06 against r²SCAN+rVV10": {"on_each_member's_sign": {"agree": 3, "disagree": 0}, "on_each_pair's_order": {"agree": 3, "disagree": 0}, "mean_difference": 70.1, "mean_absolute_difference_as_percent_of_the_mean_size": 17.2, "mean_absolute_difference_in_changes_between_members_as_percent_of_their_mean_size": 30.4}}}, {"quantity": "the polar shift, in Å", "methods_and_checks": ["Plane-wave PAW DFT in VASP, for free-standing layers with static nuclei, each in its method's own structure. Any values in HSE06 or the RPA are instead single points on the r²SCAN+rVV10 structures. Each layer's type of structure is assumed, and it may never have been made in that form. The cell is hexagonal, with 5 atoms. In the polar form the planes are stacked as AbBcA from the bottom, so that the lower metal is fourfold and the upper one sixfold, and reversal swaps those. The polar shift is the middle anion's height over the metals' mean. A metal counts as sixfold if its second distance to that anion is under 1.38 times its first, unless both metals' are over 1.3 times and they have slid over 0.3 of the lattice constant from the stacking AbCaB. The barrier is the top of the path over the polar form, with that form's lattice held. Polarisations, energies and gaps weren't checked against measurements. r²SCAN+rVV10's polar displacements are 21% off those measured in bulk crystals."], "members": [{"member": "Al₂Se₂Te (Se–Al–Se–Al–Te from the bottom)", "note": "Its two polarities differ, and r²SCAN+rVV10's barrier back is 163 meV. In r²SCAN+rVV10, r²SCAN, PBEsol and LDA its energies are single points with 18×18 k-points, which is finer than in most cases. In PBEsol with spin–orbit coupling a gap is under 0.15 eV, or closed. So small a gap is rough, since the k-mesh and the smearing can move it by a few hundredths of an eV or more. Its own record lists a doubt.", "r²SCAN+rVV10": 0.383, "r²SCAN": 0.382, "PBEsol": 0.405, "LDA": 0.403}, {"member": "Ga₂Se₂Te (Se–Ga–Se–Ga–Te from the bottom)", "note": "In r²SCAN+rVV10 and r²SCAN another form lies lower. In r²SCAN+rVV10, r²SCAN and HSE06 its path has a deeper well, and so a climb that is greater than the barrier. Its two polarities differ, and r²SCAN+rVV10's barrier back is 20 meV. In r²SCAN+rVV10, r²SCAN, PBEsol and LDA its energies are single points with 18×18 k-points, which is finer than in most cases. In PBEsol, PBEsol with spin–orbit coupling and LDA a gap is under 0.15 eV, or closed. So small a gap is rough, since the k-mesh and the smearing can move it by a few hundredths of an eV or more. Its own record lists a doubt.", "r²SCAN+rVV10": 0.381, "r²SCAN": 0.381, "PBEsol": 0.407, "LDA": 0.405}, {"member": "In₂Se₂Te (Se–In–Se–In–Te from the bottom)", "note": "In r²SCAN+rVV10 and r²SCAN another form lies lower. Its two polarities differ, and r²SCAN+rVV10's barrier back is 70 meV. In r²SCAN+rVV10, r²SCAN, PBEsol and LDA its energies are single points with 18×18 k-points, which is finer than in most cases. In r²SCAN+rVV10, PBEsol, PBEsol with spin–orbit coupling and LDA a gap is under 0.15 eV, or closed. So small a gap is rough, since the k-mesh and the smearing can move it by a few hundredths of an eV or more. Its own record lists a doubt.", "r²SCAN+rVV10": 0.436, "r²SCAN": 0.437, "PBEsol": 0.461, "LDA": 0.459}], "agreement": {"margin": 0.01, "all methods": {"on_each_member's_sign": {"agree": 3, "disagree": 0}, "on_each_pair's_order": {"agree": 2, "disagree": 0, "too_close_to_tell": 1}}, "r²SCAN against r²SCAN+rVV10": {"on_each_member's_sign": {"agree": 3, "disagree": 0}, "on_each_pair's_order": {"agree": 2, "disagree": 0, "too_close_to_tell": 1}, "mean_difference": 0.0, "mean_absolute_difference_as_percent_of_the_mean_size": 0.2, "mean_absolute_difference_in_changes_between_members_as_percent_of_their_mean_size": 3.6}, "PBEsol against r²SCAN+rVV10": {"on_each_member's_sign": {"agree": 3, "disagree": 0}, "on_each_pair's_order": {"agree": 2, "disagree": 0, "too_close_to_tell": 1}, "mean_difference": 0.0243, "mean_absolute_difference_as_percent_of_the_mean_size": 6.1, "mean_absolute_difference_in_changes_between_members_as_percent_of_their_mean_size": 7.3}, "LDA against r²SCAN+rVV10": {"on_each_member's_sign": {"agree": 3, "disagree": 0}, "on_each_pair's_order": {"agree": 2, "disagree": 0, "too_close_to_tell": 1}, "mean_difference": 0.0223, "mean_absolute_difference_as_percent_of_the_mean_size": 5.6, "mean_absolute_difference_in_changes_between_members_as_percent_of_their_mean_size": 7.3}}}, {"quantity": "the gap, in eV", "methods_and_checks": ["Plane-wave PAW DFT in VASP, for free-standing layers with static nuclei, each in its method's own structure. Any values in HSE06 or the RPA are instead single points on the r²SCAN+rVV10 structures. Each layer's type of structure is assumed, and it may never have been made in that form. The cell is hexagonal, with 5 atoms. In the polar form the planes are stacked as AbBcA from the bottom, so that the lower metal is fourfold and the upper one sixfold, and reversal swaps those. The polar shift is the middle anion's height over the metals' mean. A metal counts as sixfold if its second distance to that anion is under 1.38 times its first, unless both metals' are over 1.3 times and they have slid over 0.3 of the lattice constant from the stacking AbCaB. The barrier is the top of the path over the polar form, with that form's lattice held. Polarisations, energies and gaps weren't checked against measurements. r²SCAN+rVV10's polar displacements are 21% off those measured in bulk crystals."], "members": [{"member": "Al₂Se₂Te (Se–Al–Se–Al–Te from the bottom)", "note": "Its two polarities differ, and r²SCAN+rVV10's barrier back is 163 meV. In r²SCAN+rVV10, r²SCAN, PBEsol and LDA its energies are single points with 18×18 k-points, which is finer than in most cases. In PBEsol with spin–orbit coupling a gap is under 0.15 eV, or closed. So small a gap is rough, since the k-mesh and the smearing can move it by a few hundredths of an eV or more. Its own record lists a doubt.", "r²SCAN+rVV10": 0.686, "r²SCAN": 0.711, "PBEsol": 0.227, "PBEsol with spin–orbit coupling": 0.0, "LDA": 0.19, "HSE06": 0.92}, {"member": "Ga₂Se₂Te (Se–Ga–Se–Ga–Te from the bottom)", "note": "In r²SCAN+rVV10 and r²SCAN another form lies lower. In r²SCAN+rVV10, r²SCAN and HSE06 its path has a deeper well, and so a climb that is greater than the barrier. Its two polarities differ, and r²SCAN+rVV10's barrier back is 20 meV. In r²SCAN+rVV10, r²SCAN, PBEsol and LDA its energies are single points with 18×18 k-points, which is finer than in most cases. In PBEsol, PBEsol with spin–orbit coupling and LDA a gap is under 0.15 eV, or closed. So small a gap is rough, since the k-mesh and the smearing can move it by a few hundredths of an eV or more. Its own record lists a doubt.", "r²SCAN+rVV10": 0.286, "r²SCAN": 0.307, "PBEsol": -0.008, "PBEsol with spin–orbit coupling": 0.014, "LDA": -0.008, "HSE06": 0.602}, {"member": "In₂Se₂Te (Se–In–Se–In–Te from the bottom)", "note": "In r²SCAN+rVV10 and r²SCAN another form lies lower. Its two polarities differ, and r²SCAN+rVV10's barrier back is 70 meV. In r²SCAN+rVV10, r²SCAN, PBEsol and LDA its energies are single points with 18×18 k-points, which is finer than in most cases. In r²SCAN+rVV10, PBEsol, PBEsol with spin–orbit coupling and LDA a gap is under 0.15 eV, or closed. So small a gap is rough, since the k-mesh and the smearing can move it by a few hundredths of an eV or more. Its own record lists a doubt.", "r²SCAN+rVV10": 0.139, "r²SCAN": 0.174, "PBEsol": -0.009, "PBEsol with spin–orbit coupling": 0.015, "LDA": -0.015, "HSE06": 0.418}], "agreement": {"margin": 0.02, "all methods": {"on_each_member's_sign": {"agree": 0, "disagree": 0, "too_close_to_tell": 3}, "on_each_pair's_order": {"agree": 0, "disagree": 0, "too_close_to_tell": 3}}, "r²SCAN against r²SCAN+rVV10": {"on_each_member's_sign": {"agree": 3, "disagree": 0}, "on_each_pair's_order": {"agree": 3, "disagree": 0}, "mean_difference": 0.027, "mean_absolute_difference_as_percent_of_the_mean_size": 7.3, "mean_absolute_difference_in_changes_between_members_as_percent_of_their_mean_size": 2.6}, "PBEsol against r²SCAN+rVV10": {"on_each_member's_sign": {"agree": 1, "disagree": 0, "too_close_to_tell": 2}, "on_each_pair's_order": {"agree": 2, "disagree": 0, "too_close_to_tell": 1}, "mean_difference": -0.3, "mean_absolute_difference_as_percent_of_the_mean_size": 81.1, "mean_absolute_difference_in_changes_between_members_as_percent_of_their_mean_size": 56.9}, "PBEsol with spin–orbit coupling against r²SCAN+rVV10": {"on_each_member's_sign": {"agree": 0, "disagree": 0, "too_close_to_tell": 3}, "on_each_pair's_order": {"agree": 0, "disagree": 0, "too_close_to_tell": 3}, "mean_difference": -0.361, "mean_absolute_difference_as_percent_of_the_mean_size": 97.4, "mean_absolute_difference_in_changes_between_members_as_percent_of_their_mean_size": 102.7}, "LDA against r²SCAN+rVV10": {"on_each_member's_sign": {"agree": 1, "disagree": 0, "too_close_to_tell": 2}, "on_each_pair's_order": {"agree": 2, "disagree": 0, "too_close_to_tell": 1}, "mean_difference": -0.315, "mean_absolute_difference_as_percent_of_the_mean_size": 85.0, "mean_absolute_difference_in_changes_between_members_as_percent_of_their_mean_size": 62.5}, "HSE06 against r²SCAN+rVV10": {"on_each_member's_sign": {"agree": 3, "disagree": 0}, "on_each_pair's_order": {"agree": 3, "disagree": 0}, "mean_difference": 0.276, "mean_absolute_difference_as_percent_of_the_mean_size": 74.6, "mean_absolute_difference_in_changes_between_members_as_percent_of_their_mean_size": 15.0}}}]}